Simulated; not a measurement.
{"conductor": "OsSi (CsCl type)", "space_group": "Pm-3m (221)", "shape": "a free-standing wire along [100]", "atoms_in_the_bare_cut's_repeat": "Os21Si21", "nominal_diameter_nm_at_r²SCAN's_lattice": 1.52, "series": ["The wires of OsSi (CsCl type) along [100]"], "about": "The ballistic conductance counts the channels that are open along the current, with the atoms at rest. It's the most that this perfect periodic structure could pass, with ideal contacts, and isn't a resistivity: a real line conducts far less once it's longer than a mean free path, and roughness can scatter its surface's states most.", "method": "Plane-wave PAW DFT in VASP, in r²SCAN, PBEsol, RPBE and PBEsol+SOC, at 450 eV, with the datasets Si and Os, about 11 Å of vacuum and no dipole correction. The structure is r²SCAN's, and in PBEsol and RPBE it's scaled evenly to that method's own bulk volume, without being relaxed again. PBEsol+SOC adds spin–orbit coupling to PBEsol's converged potential, without further self-consistency. The self-consistent run, which gives the work function, has a Gaussian smearing of 0.06 eV, and k-points that span 60 Å or more. In its fixed potential we took the bands and their slopes at 66 k-points in r²SCAN, on a mesh that is 3 times as fine near the Fermi level. Our own script then continued each level linearly across its cell of that mesh, found the chemical potential at 300 K, and averaged the number of open channels over the electrons' energies. The bulk's values are calculated likewise, along the same direction. The nominal diameter and cross-section are those of a cylinder that holds the conductor's atoms at the bulk's mean volume for an atom. The excess energy is at 0 K, over as much of the bulk crystal as its atoms make. 1 fΩ m² is 10⁻¹⁵ Ω m², and one quantum is 77.5 µS.", "structure_found_by": "Of the round cuts of about this diameter through the crystal, we took the one that breaks the fewest bonds for its girth and keeps near the formula, by a count of bonds and not by DFT. It keeps r²SCAN's bulk lattice along its axis, in the shortest repeat. PBEsol relaxed all its atoms, both as cut and from a shaken start with no symmetry. The shaken one ended 0.011 eV lower, and r²SCAN then relaxed that. Longer repeats and other packings weren't searched, so it needn't be the lowest form, and a real wire might reconstruct or break up. r²SCAN's relaxation has 0.1 eV of smearing, and k-points that span 80 Å or more. With those it also tried a start with parallel moments and one with mixed signs. No moment of 0.1 μB stayed that lowers the cell by 3 meV, so the final runs start with no spin.", "tests": "Our sums gave free electrons' exact conductance within 1% in one, two and three dimensions, but they can miscount at a node or a small gap, usually upwards, unless the mesh there is very fine. Several metals' bulk conductances are within about 1% of those that a second code, our DFT code, gave by another method, and CoSi's and CuAl2's within 3%. A finer mesh moved most tested bulks' by at most about 1%. In six wires, of Cu, Ru, Mo, NiAl, CoSi and NbAs, a cutoff of 600 eV, 5 Å more vacuum or denser k-points in the self-consistent run moved r²SCAN's conductance by at most 1.3%, its excess energy by 0.2% and its work function by 0.09 eV (2%). Two other settings matter more. ", "lab_check": "The conductance hasn't been checked against measurements. The work functions missed our check, on 24 clean faces of ten elements, in films of 1.5 nm or more, against Derry, Kern and Worth's recommended values (as arXiv:1902.07811 quotes them). On average r²SCAN's were 0.28 eV (5.9%) off, PBEsol's 0.20 eV (4.2%) and RPBE's 0.41 eV (8.7%), mostly too low, where our mark was 5%. Their changes between faces were 38 to 43% off, against a mark of 35%, though about 89% had the right sign.", "results": {"r²SCAN": {"ballistic_conductance_along": {"[100]": {"in_quanta_of_2e2_over_h": 14.3, "per_area_of_the_cross_section_per_fOhm_m2": 0.613, "the_bulk's_per_fOhm_m2": 0.434, "over_the_bulk's": 1.41, "quanta_with_the_chemical_potential_shifted_by_eV": {"-0.2": 16.1, "-0.1": 14.5, "+0.1": 12.8, "+0.2": 12.7}, "conductivity_over_the_bulk's_if_all_states_had_one_lifetime": 0.687}}, "density_of_states_at_the_chemical_potential_per_eV_and_atom_of_the_conductor": 0.402, "the_bulk's_density_of_states": 0.127, "work_function_eV": 4.75, "excess_energy_eV_per_atom": 0.536, "excess_energy_per_nominal_surface_J_m2": 2.57}, "PBEsol": {"lengths_scaled_by": 0.9995, "ballistic_conductance_along": {"[100]": {"in_quanta_of_2e2_over_h": 15.1, "per_area_of_the_cross_section_per_fOhm_m2": 0.647, "the_bulk's_per_fOhm_m2": 0.445, "over_the_bulk's": 1.46, "quanta_with_the_chemical_potential_shifted_by_eV": {"-0.2": 16.3, "-0.1": 15.2, "+0.1": 13.0, "+0.2": 13.6}, "conductivity_over_the_bulk's_if_all_states_had_one_lifetime": 0.633}}, "density_of_states_at_the_chemical_potential_per_eV_and_atom_of_the_conductor": 0.492, "the_bulk's_density_of_states": 0.135, "work_function_eV": 4.8, "excess_energy_eV_per_atom": 0.577, "excess_energy_per_nominal_surface_J_m2": 2.77}, "RPBE": {"lengths_scaled_by": 1.0104, "ballistic_conductance_along": {"[100]": {"in_quanta_of_2e2_over_h": 14.6, "per_area_of_the_cross_section_per_fOhm_m2": 0.61, "the_bulk's_per_fOhm_m2": 0.456, "over_the_bulk's": 1.34, "quanta_with_the_chemical_potential_shifted_by_eV": {"-0.2": 16.3, "-0.1": 14.9, "+0.1": 12.9, "+0.2": 13.6}, "conductivity_over_the_bulk's_if_all_states_had_one_lifetime": 0.579}}, "density_of_states_at_the_chemical_potential_per_eV_and_atom_of_the_conductor": 0.501, "the_bulk's_density_of_states": 0.145, "work_function_eV": 4.62, "excess_energy_eV_per_atom": 0.467, "excess_energy_per_nominal_surface_J_m2": 2.19}, "PBEsol+SOC": {"lengths_scaled_by": 0.9995, "ballistic_conductance_along": {"[100]": {"in_quanta_of_2e2_over_h": 13.9, "per_area_of_the_cross_section_per_fOhm_m2": 0.593, "the_bulk's_per_fOhm_m2": 0.355, "over_the_bulk's": 1.67, "quanta_with_the_chemical_potential_shifted_by_eV": {"-0.2": 14.7, "-0.1": 14.8, "+0.1": 12.3, "+0.2": 12.3}, "conductivity_over_the_bulk's_if_all_states_had_one_lifetime": 0.848}}, "density_of_states_at_the_chemical_potential_per_eV_and_atom_of_the_conductor": 0.457, "the_bulk's_density_of_states": 0.122}}, "agreement_on_the_conductance_per_area": {"[100]": {"range_across_methods_as_percent_of_their_mean": 9, "it_is": "above the bulk's in every method"}}, "inside_the_wire": {"about": "In r²SCAN. The shares of the conductance along [100] weigh each state by its projections on the atoms' spheres, which favour d orbitals.", "a_bond_joins_atoms_of_the_ideal_cut_within_A": 3.05, "percent_of_the_bulk's_bonds_lost": 17, "mean_change_in_a_bond's_length_percent": -0.8, "widest_distance_across_between_nuclei_A": 14.6, "percent_of_atoms_that_lost_a_bond": 57, "percent_of_the_conductance_on_those": 76}, "structure_in_r²SCAN": {"repeat_A": [[2.9396, 0.0, 0.0]], "currents'_directions": {"[100]": [1.0, 0.0, 0.0]}, "atoms_A": [["Os", -0.091, 6.436, 11.644], ["Si", 1.421, 7.871, 10.225], ["Si", 1.446, 4.915, 10.234], ["Si", 1.449, 7.861, 13.176], ["Os", 0.056, 6.375, 8.692], ["Si", 1.464, 4.935, 13.174], ["Os", 0.055, 9.395, 11.724], ["Os", 0.08, 3.515, 11.724], ["Os", 0.067, 6.389, 14.547], ["Os", -0.105, 9.262, 8.841], ["Os", -0.111, 3.483, 8.855], ["Si", 1.478, 7.866, 7.299], ["Si", 1.477, 10.798, 10.248], ["Si", 1.476, 4.863, 7.313], ["Os", -0.111, 9.243, 14.601], ["Si", 1.462, 10.788, 13.254], ["Os", -0.095, 3.542, 14.588], ["Si", 1.468, 1.967, 10.293], ["Si", 1.463, 7.825, 16.137], ["Si", 1.454, 1.971, 13.268], ["Si", 1.455, 4.907, 16.154], ["Os", -0.018, 6.357, 5.712], ["Os", -0.031, 12.376, 11.78], ["Si", 1.508, 10.889, 7.23], ["Os", 0.036, 9.308, 5.998], ["Si", 1.516, 1.839, 7.272], ["Os", 0.032, 12.109, 8.82], ["Os", -0.03, 0.631, 11.781], ["Os", 0.043, 3.412, 6.016], ["Os", -0.024, 6.366, 17.385], ["Si", 1.499, 10.75, 16.28], ["Os", 0.026, 12.058, 14.738], ["Os", 0.044, 0.622, 8.841], ["Si", 1.482, 1.974, 16.176], ["Os", 0.026, 9.223, 17.445], ["Si", 1.485, 8.002, 4.552], ["Os", 0.007, 0.73, 14.702], ["Si", 1.489, 4.701, 4.564], ["Os", 0.009, 3.454, 17.409], ["Si", 1.479, 13.543, 10.137], ["Si", 1.48, 13.514, 13.457], ["Si", 1.483, -0.696, 10.31]]}, "run_times": ["r²SCAN relaxation of a bulk crystal, in VASP, 2 runs (2 atoms): 11 to 23 s each on 16 vCPUs (AMD EPYC, Intel Xeon).", "r²SCAN bands of a bulk crystal, in VASP (2 atoms): 184 s on 16 vCPUs (Intel Xeon).", "PBEsol relaxation of a bulk crystal, in VASP, 2 runs (2 atoms): 5 to 8 s each on 16 vCPUs (AMD EPYC).", "PBEsol bands of a bulk crystal, in VASP (2 atoms): 75 s on 16 vCPUs (AMD EPYC).", "RPBE relaxation of a bulk crystal, in VASP, 2 runs (2 atoms): 6 to 12 s each on 16 vCPUs (AMD EPYC).", "RPBE bands of a bulk crystal, in VASP (2 atoms): 102 s on 16 vCPUs (AMD EPYC).", "PBEsol bands with spin–orbit coupling of a bulk crystal, in VASP (2 atoms): 356 s on 16 vCPUs (AMD EPYC).", "PBEsol relaxation of a wire, in VASP, 2 runs (42 atoms): 1,824 to 2,544 s each on 32 vCPUs (AMD EPYC).", "r²SCAN relaxation of a wire, in VASP (42 atoms): 5,082 s on 32 vCPUs (AMD EPYC).", "r²SCAN single point of a wire, in VASP, 2 runs (42 atoms): 3,862 to 5,929 s each on 32 vCPUs (AMD EPYC, Intel Xeon).", "r²SCAN bands of a wire, in VASP (42 atoms): 4,345 s on 32 vCPUs (AMD EPYC).", "r²SCAN single point of a bulk crystal, in VASP (2 atoms): 52 s on 16 vCPUs (AMD EPYC).", "PBEsol bands of a wire, in VASP (42 atoms): 1,777 s on 32 vCPUs (Intel Xeon).", "PBEsol single point of a bulk crystal, in VASP (2 atoms): 23 s on 16 vCPUs (AMD EPYC).", "RPBE bands of a wire, in VASP (42 atoms): 3,113 s on 32 vCPUs (AMD EPYC).", "RPBE single point of a bulk crystal, in VASP (2 atoms): 30 s on 16 vCPUs (AMD EPYC).", "PBEsol bands with spin–orbit coupling of a wire, in VASP (42 atoms): 7,917 s on 32 vCPUs (Intel Xeon)."]}